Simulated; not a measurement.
{"title": "Electromigration: the electrons' wind on dissolved W as it jumps into a vacancy of Al", "method": "Plane-wave PAW DFT, at 570 eV with a Fermi–Dirac smearing of 0.1 eV and no spin–orbit coupling, in a cell of 64 sites at the cold lattice. r²SCAN relaxed this named jump's ends, from shaken starts, and its path, by a nudged elastic band of five images, and searched its start and top for lower electronic states. Other routes through the crystal weren't searched here. On a spline through that band, and with no further relaxation, 13 images (half of them by symmetry) gave self-consistent Hamiltonians on 5×5×5 k-points, which the program projected on s, p and d orbitals on 2×2×2. The highest energy is that of a parabola through the top three. The wind is from our own script, and not from that program. It sets each Hamiltonian into the infinite crystal, solves for the scattered waves at the Fermi level (broadened by 0.06 eV) to all orders, fills them as a current would with one relaxation time for all, and sums their work on the atom and its yielding neighbours. Between images it interpolates the Hamiltonians by a cubic, and takes more points of that wherever the force peaks. PBEsol, RPBE and LAK take the same path, scaled to each one's own volume of the crystal, and start from the same spin state. This is a jump in the bulk, whereas atoms in a thin line mostly move along its boundaries and faces. LAK's energies aren't given.", "our tests": "From cells of 64 sites to ones of 108 or 125, r²SCAN's K changed by 1 to 11% for the own atoms of Al, Cu and Mo, by 9 µΩ·cm (over half of a value near zero) for Rh's, and by 40% for Ni in NiAl. From about 100 sites to twice as many, it changed by 7% for that jump and by 4% for one of Al in CuAl2. Twice as many images changed it by 2% or less for Mn in Cu and Nb in Al3Nb, by 3 and 12 µΩ·cm (17% and nearly all, of values near zero) for Ir in IrAl and Rh in RhSi, and by 6 to 48% for Co in Cu, Rh, Ir, W and Co2Si, whose electronic state seems to switch on the way. A band of 11 images changed it by at most 5% in five crooked jumps, and twice the broadening raised Mo's by 11%. On unrelaxed jumps in PBEsol, a rough second route through the program's own linear response gave the force at the top within about 15% in Cu and Al and 35% in Mo. The single relaxation time is untested, and matters most where electrons and holes nearly cancel.", "lab check": "This method missed its lab check. Against 14 firmly measured effective charges times resistivities, nearly all in noble or simple metals, the main method had the wrong sign in 1 (sodium, whose cold cell distorted), and erred by a factor of 1.7 on average, with a wrong sign counted as tenfold. Against 14 less certain ones it had the wrong sign in 4, and the factor was 3.3. In transition metals its sign was wrong in 3 of 4. Most measurements include the direct force, and laboratories differ severalfold. We found none for Ru, Mo, Rh, Ir, W or a compound.", "host": {"formula": "Al", "structure": "fcc", "space group": "Fm-3m (225)", "a, b and c in r²SCAN, Å": [3.995, 3.995, 3.995]}, "jump": {"sites": "from the Al site to another", "length, Å": 2.83, "in units of a, b and c": [0.0, 0.5, 0.5]}, "result": {"about": "K is the current's work over the whole jump, divided by the jump's length, the charge e and the current density. It's negative where the atom is pushed along the electrons' flow, towards the anode, and K over the metal's resistivity is the wind's part of this jump's effective charge Z*. The field's direct force isn't in it. An element's measured Z* combines all the jumps that carry it through the crystal, and a solute's also has the flow of vacancies around it.", "the wind's coefficient K, in µΩ·cm, for a current along the jump": {"r²SCAN": -1515, "PBEsol": -1502, "RPBE": -1511, "LAK": -1509}, "K with the Fermi level 0.05 eV lower and higher, in r²SCAN": [-1530, -1502], "direction": "As calculated, with the current along the jump, the wind pushes it along the electrons' flow in each method, and their range is 1% of their mean.", "the size of its mean force at 10 MA/cm², in r²SCAN, eV/µm": 1.5, "the highest energy over the start, with no current, eV": {"r²SCAN": 2.33, "PBEsol": 2.15, "RPBE": 2.06}, "rates": {"about": "The common logarithm of (kT/h) exp(−E/kT), per second, for this jump once the vacancy is there, with the highest energy as E. The prefactor is assumed, so it may be a power of ten or two off. In our tests, larger cells changed such barriers by up to 7%, or by up to about 2.5 powers of ten at 105 °C.", "105 °C": {"r²SCAN": -18.2, "PBEsol": -15.8, "RPBE": -14.6}, "400 °C": {"r²SCAN": -4.3, "PBEsol": -2.9, "RPBE": -2.3}}}, "along the path, in r²SCAN": {"the atom's progress along the jump at each image, Å": [-0.12, -0.02, 0.14, 0.42, 0.76, 1.09, 1.41, 1.74, 2.07, 2.4, 2.68, 2.85, 2.94], "energy at each image, eV": [0.0, 0.08, 0.32, 0.81, 1.51, 2.1, 2.33, 2.1, 1.51, 0.81, 0.32, 0.08, 0.0], "K in each stretch between images, µΩ·cm": [-1148, -1206, -1282, -1379, -1492, -1599, -1602, -1492, -1379, -1279, -1211, -1140], "its nearest atoms in r²SCAN, Å": {"at the start": ["1 Al at 2.71", "3 Al at 2.74", "1 Al at 2.75", "4 Al at 2.77", "2 Al at 2.78"], "at the top": ["4 Al at 2.60", "1 Al at 2.89", "3 Al at 2.90"]}, "the whole defect's resistivity, µΩ·cm per at.%": {"by our script, with Ziman's formula, along the jump": {"at the start": 9.27, "at the middle image": 9.42}, "at the start, as a mean over directions": {"by that formula": 9.49, "by the program's own solver, in r²SCAN": 9.04}}}, "series": ["The electrons' wind on dissolved W in conductors for wiring", "The electrons' wind on atoms that jump 2.83 Å into a vacancy of Al"], "structures, in r²SCAN": {"crystal": {"primitive vectors, Å": [[0.0, 1.9977, 1.9977], [1.9977, 0.0, 1.9977], [1.9977, 1.9977, 0.0]], "atoms, Å": ["Al 0 0 0"], "supercell, in primitive vectors": [[4, 0, 0], [0, 4, 0], [0, 0, 4]]}, "the jump's two sites, Å": [[0.0, 0.0, 0.0], [0.0, 1.9977, 1.9977]], "the atom and its nearest at the start, from its first site": ["W 0.002 -0.083 -0.081", "Al 0.003 -1.996 -1.996", "Al 1.979 -1.98 -0.009", "Al -1.978 -1.98 -0.006", "Al 1.979 -0.008 -1.982", "Al -1.98 -0.01 -1.983", "Al -1.865 1.954 0.057", "Al 1.864 1.961 0.055", "Al 1.869 0.055 1.961", "Al -1.867 0.053 1.96", "Al -0.001 -1.977 1.953", "Al 0.002 1.951 -1.978", "Al -0.003 -4.029 0", "Al 0.002 -0.001 -4.03", "Al -4.006 0.009 0.011", "Al 4.011 0.007 0.007", "Al -0.002 0.027 4.018", "Al 0.004 4.018 0.026"], "the atom and its nearest at the top, from its first site": ["W 0 0.999 0.999", "Al 2.188 1.988 0.012", "Al 2.188 0.011 1.986", "Al -2.188 0.01 1.985", "Al -2.188 1.987 0.011", "Al -0.001 1.851 -1.768", "Al 0.001 3.765 0.145", "Al -0.001 -1.768 1.852", "Al 0.001 0.147 3.766", "Al -1.991 3.927 2.024", "Al 1.988 -0.026 -1.931", "Al -1.989 2.024 3.929", "Al 1.991 -1.929 -0.026", "Al 1.991 3.93 2.026", "Al -1.991 -1.933 -0.029", "Al -2.002 -0.028 -1.94", "Al 2.002 2.026 3.937", "Al 0 3.993 3.993", "Al 0 -1.995 -1.995"]}, "run_times": ["r²SCAN relaxation of the perfect crystal (1 atoms): 3 s on 8 vCPUs (AMD EPYC).", "r²SCAN relaxations and nudged elastic band in the DFT code (63 atoms): 422 s on 16 vCPUs (AMD EPYC).", "r²SCAN single points along a jump, with their models in local orbitals, in the DFT code (63 atoms): 524 s on 16 vCPUs (AMD EPYC).", "PBEsol stresses of the perfect crystal, for its volume, in the DFT code (1 atoms): 5 s on 8 vCPUs (AMD EPYC).", "PBEsol single points along a jump, with their models in local orbitals, in the DFT code (63 atoms): 637 s on 16 vCPUs (Intel Xeon 6975P-C).", "RPBE stresses of the perfect crystal, for its volume, in the DFT code (1 atoms): 6 s on 8 vCPUs (AMD EPYC).", "RPBE single points along a jump, with their models in local orbitals, in the DFT code (63 atoms): 968 s on 16 vCPUs (Intel Xeon).", "LAK stresses of the perfect crystal, for its volume, in the DFT code (1 atoms): 6 s on 8 vCPUs (AMD EPYC).", "LAK single points along a jump, with their models in local orbitals, in the DFT code (63 atoms): 785 s on 16 vCPUs (Intel Xeon 6975P-C).", "r²SCAN residual resistivity in the DFT code (63 atoms): 44 s on 16 vCPUs (AMD EPYC)."]}